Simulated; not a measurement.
{"formula": "YGa2Si", "space_group": "P4/mmm", "property": "relaxed structure and formation energy", "method": {"name": "r²SCAN", "program": "dft", "known_error": "On alloys and other crystals with few anions or none in our tests, it missed measured formation enthalpies by 0.05 eV per atom and volumes by 1.5% on average. Its competing phases and elements may have used any of our builds. Put on one zero, their energies agreed within 0.13 meV per atom in nine of ten, but about one magnetic run in fifty ended in another state."}, "notes": ["A learned potential took the relaxation's first steps, and DFT finished it. No distortion of lower symmetry was looked for, except any that an order of spins or orbitals brings, so the crystal may be unstable against one.", "The hull is built from a list of measured and predicted phases of these elements, in the same method. Most of those were relaxed by a learned potential and then loosely by DFT, which in a few left the potential's cell as it was.", "In our tests the cohesive energies of 22 transition metals missed by 0.4 eV per atom on average, and a compound carries its elements' errors in proportion.", "The states at the Fermi level are averaged over about 0.1 eV.", "The formation energy is relative to hcp Y (ferromagnetic in r²SCAN, unlike the real metal; the moments lower that metal by about 40 meV per Y atom), α-Ga and diamond Si.", "Our list of phases has no other structure of this formula, so none was compared."], "values": {"formation_energy_eV_per_atom": -0.406, "energy_above_hull_meV_per_atom": 174, "cohesive_energy_eV_per_atom": 4.02, "band_gap_eV": 0.0, "states_at_fermi_level_per_eV_per_atom": 0.38, "unenhanced_sommerfeld_coefficient_mJ_per_K2_per_mol_of_atoms": 0.91, "density_g_per_cm3": 5.67, "volume_Å3_per_atom": 18.79, "magnetic_order": "none", "dimensions_of_bonding": 3, "is_polar": false, "nearest_neighbours_Å": {"Ga–Ga": 2.94, "Y–Si": 2.94}, "neighbours": {"Y": "4 Si at 2.94 Å and 8 Ga at 3.01 Å [cuboctahedron]", "Ga": "4 Ga at 2.94 Å, 4 Y at 3.01 Å and 4 Si at 3.01 Å [cuboctahedron]", "Si": "4 Y at 2.94 Å and 8 Ga at 3.01 Å [cuboctahedron]"}, "lowest_mixture_of_other_formulas": [{"formula": "YGa2", "space_group": "P6/mmm", "share_of_atoms": 0.75, "formation_energy_eV_per_atom": -0.773, "structure_is_from": "the Materials Project"}, {"formula": "Si", "share_of_atoms": 0.25}], "energy_above_that_mixture_meV_per_atom": 174}, "structure": {"cell": {"a": 4.156, "c": 4.351}, "sites": [["Y", "1a", 0, 0, 0], ["Ga", "2e", 0, 0.5, 0.5], ["Si", "1c", 0.5, 0.5, 0]], "relaxed_in": "r²SCAN", "before_relaxation": {"source": "a calculated one from the Alexandria database", "space_group": "P4/mmm", "cell": {"a": 4.202, "c": 4.309}, "sites": [["Y", "1a", 0, 0, 0], ["Ga", "2e", 0, 0.5, 0.5], ["Si", "1c", 0.5, 0.5, 0]]}}, "notes_on_the_results": {"notes": ["No lower state came from starting with parallel or opposed spins."]}, "run_times": {"relaxation_and_ground_state": ["The learned potential PET-MAD, first guess at the structure, which DFT may not use (4 atoms): 12 s on 4 vCPUs (AMD EPYC).", "r²SCAN single point, 9 runs: from 5 s (4 atoms, 400 k-points, light settings) to 17 s (8 atoms, 216 k-points, spin-polarised, light settings) on 4 vCPUs (Intel Xeon), summing to 89 s.", "r²SCAN relaxation (4 atoms, 490 k-points, 4 steps): 9 s on 4 vCPUs (Intel Xeon).", "r²SCAN relaxation (4 atoms, 2,662 k-points, 5 steps): 15 s on 16 vCPUs (Intel Xeon).", "r²SCAN single point with band energies (4 atoms, 588 k-points, bands at 250 k-points): 10 s on 4 vCPUs (Intel Xeon).", "Together these used 12 vCPU-minutes."]}}